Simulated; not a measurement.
{"formula": "Bi2Te2Se", "space_group": "R-3m", "property": "point defect", "of": {"defect": "Se on Bi's site"}, "method": {"name": "r²SCAN+rVV10 supercell at one k-point, searched from several starting structures in PBEsol, corrected for its size, and set against HSE06's band edges", "program": "VASP 6.6.1, with our DFT code for the band edges and the permittivity, and pydefect 0.10.1 for the correction", "known_error": "This sort of defect wasn't checked systematically, but donors' levels deeper than 0.1 eV were 0.4 eV from measured ones on average, and anion vacancies' 0.6 eV; formation energies were 0.5 eV off for Schottky and Frenkel pairs, nearly all in halides, and a like calculation of neutral oxygen vacancies was 0.8 eV off."}, "notes": ["Charges from +1 to −1 were calculated, in a supercell of 50 atoms whose images lie 11.4 Å apart. There, at one mean-value k-point, away from Γ, VASP relaxed ten defect structures with PBEsol, and then, with r²SCAN+rVV10, the best at each charge that the defect held. A relaxation stops, often at its first step in the second functional, once it is predicted to gain under 4 meV more in the first or 8 meV in the second, and that gain is counted. One that runs out of steps may have up to 50 meV left. The size correction (after Kumagai and Oba) uses a static permittivity of 18 to 83 by axis.", "The remaining notes are on the crystal's structure and ground state.", "The ground state's two gaps alone don't show whether spin–orbit coupling has inverted the bands.", "Without spin–orbit coupling, the gap in r²SCAN+rVV10 of a compound of Pb, Bi or Po can be far wider than the real one, as it is in PbTe and Bi₂Te₃.", "With spin–orbit coupling a gap in r²SCAN+rVV10 is usually too narrow, unless the bands are inverted, so it needn't be nearer the real one than the gap without."], "caution": "Some of these results are doubtful; see the notes after them.", "values": {"host_band_gap_eV": 0.71, "stable_charges": [1, 0, -1], "transition_levels": [{"charges": "+1/0", "above_valence_band_eV": 0.29, "below_conduction_band_eV": 0.42}, {"charges": "0/-1", "above_valence_band_eV": 0.48, "below_conduction_band_eV": 0.22}], "formation_energy_with_fermi_level_at_valence_band_top_eV": {"+1": 0.97, "0": 1.26, "-1": 1.74}, "formation_energy_with_fermi_level_in_mid_gap_eV": 1.26, "growth_for_these_energies": {"favours_the_defect": "most", "chemical_potentials_from_elements_at_0_K_eV": {"Se": -0.23, "Bi": -0.74}, "in_equilibrium_with": ["elemental Te", "solid Bi₂Se₃ from the Materials Project"]}, "opposite_growth": {"chemical_potentials_from_elements_at_0_K_eV": {"Se": -0.78, "Bi": 0.0}, "in_equilibrium_with": ["elemental Bi", "solid Bi₄Te₃ from the Materials Project"], "adds_to_formation_energy_eV": 1.29}, "unpaired_electrons": {"+1": 0, "0": 1, "-1": 0}, "capture_of_a_carrier": {"charge_before": 1, "captures": "electron", "zero_phonon_line_eV": 0.42, "relaxation_energy_eV": 0.49, "mean_phonon_energy_meV": 7, "huang_rhys_factor": 69.3, "classical_barrier_to_nonradiative_capture_eV": 0.0, "emission_peak_if_radiative_eV": null, "emission_width_at_300_K_eV": null}}, "structure": {"cell": {"a": 4.303, "c": 30.935}, "sites": [["Bi", "6c", 0, 0, 0.3931], ["Te", "6c", 0, 0, 0.2168], ["Se", "3a", 0, 0, 0]], "relaxed_in": "r²SCAN+rVV10", "starting_structure": "a calculated one from the Materials Project"}, "ground_state": {"method": "r²SCAN+rVV10", "program": "our DFT code", "energy_above_hull_meV_per_atom": 0, "magnetic_order": "none"}, "notes_on_the_results": {"notes": ["Aligned by the mean electrostatic potential, HSE06's valence-band top lies 0.15 eV below r²SCAN+rVV10's, and its conduction-band bottom 0.04 eV above r²SCAN+rVV10's, whose gap is 0.51 eV with the supercell's settings. These values leave out spin–orbit coupling, which narrows the ground state's gap by 0.31 eV. Unless it is said below, a deep level stays put while those edges move, so its depth changes by that edge's shift.", "At a charge of +1, it has 3 Te at 2.73 to 2.77 Å and 3 Se at 3.06 to 3.09 Å, where Bi had 3 Te at 3.04 Å and 3 Se at 3.10 Å. At a charge of 0, with one unpaired electron and 69% of the atoms' spin on one Te and one Se, it has 3 Te at 2.62 to 3.16 Å, where Bi had 3 Te at 3.04 Å and 3 Se at 3.10 Å, and lies 0.4 Å off the site. At a charge of −1, it has 2 Te at 2.61 Å and 3 Se at 3.27 Å, where Bi had 3 Te at 3.04 Å and 3 Se at 3.10 Å, and lies 0.3 Å off the site.", "At a charge of +1 the defect can capture an electron from the conduction-band bottom, which frees 0.42 eV. The atoms then move, by 7.7 amu^½ Å in mass-weighted distance, and give 0.49 eV to phonons, which is more than that, so it gives off no light. Of that relaxation, 0.04 eV is the correction for the cell's size, mostly for the ions' polarisation beyond it. The motion and its forces are only those within the cell. By the forces that set off that motion, the phonons' mean energy is 7 meV, and so the Huang–Rhys factor is 69. The two states' parabolas cross 0.00 eV up, which is the classical barrier to capture without light. Any error in HSE06's gap passes into these energies. Stiff modes rule the phonons' mean energy, so the Huang–Rhys factor is a lower bound. In our tests in GaN, this method's emission peaks were 0.15 to 0.9 eV too low.", "The charge 0 is stable by only 0.10 eV, which is within this method's error, so it may not be stable at all. Places off the site weren't searched at a charge of +1, and so small an ion may lie lower at one. Only the nearest neighbours are listed, so longer bonds may be left out."]}, "run_times": {"this_property": ["Our DFT code, r²SCAN single point, 2 runs (5 atoms): 3 s (64 k-points) and 4 s (338 k-points) on 4 vCPUs (AMD EPYC).", "Our DFT code, r²SCAN single point with band energies, 3 runs (5 atoms): from 6 s (147 k-points, bands at 3 k-points) to 7 s (147 k-points, bands at 88 k-points) on 4 vCPUs (AMD EPYC), summing to 19 s.", "Our DFT code, HSE06 single point with band energies (5 atoms, 100 k-points, bands at 4 k-points): 6.5 min on 16 vCPUs (AMD EPYC).", "Our DFT code, r²SCAN DFPT Γ-point phonons, permittivity and Born charges with their ground state (5 atoms, 338 k-points, further k-points of its own for the field's response): 79 s on 16 vCPUs (AMD EPYC).", "pydefect, finite-size charge corrections, 16 runs: 2 to 4 s each on 4 vCPUs (AMD EPYC), summing to 41 s.", "Its runs, timed or not, include those on the perfect crystal, and any on an element, but not those behind its hull of competing phases."]}}